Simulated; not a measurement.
{"formula": "Y3Cu3Si", "space_group": "C2/m", "property": "optical response and colour of a metal", "method": {"name": "r²SCAN", "program": "dft", "known_error": "In our tests on 21 metals, its reflectance near 633 nm missed the measured one by 4 percentage points in the median, but by 19 to 28 in copper, TiN and AuAl₂, and in an earlier test by 38 in VN."}, "notes": ["The spectrum is that of independent particles, without local fields or spin–orbit coupling. The free electrons' damping isn't calculated, but taken as 0.1 eV. The transitions between bands are smeared by 0.1 eV, and their lifetimes, which would smooth peaks and dips, are left out.", "A reflectance is a flat surface's at normal incidence, and the colour is that of its mirror reflection in daylight. They and ε are means over polarisations. The film is free-standing and has that mean ε, and the sunlight is AM1.5G. The sphere is far smaller than the wavelength, and a value for a range is a mean over photon energy.", "r²SCAN puts the filled d bands of Cu too high, so any transitions from them begin too low, in a true metal by some tenths of an eV.", "The lowest plasmon is taken as the first energy at which ε₁ rises through zero with an ε₂ under 2, or under 5 if that zero is sharp. The strongest peak of energy loss can lie far higher. Over 8 eV ε₁ often grazes zero, so the plasmon can be many eV wide, and another zero could have counted. Its energy hasn't been tested against measurement."], "structure": {"cell": {"a": 10.133, "b": 4.076, "c": 14.492, "beta": 109.11}, "sites": [["Y", "4i", 0.0417, 0, 0.3932], ["Y", "4i", 0.1019, 0, 0.9197], ["Y", "4i", 0.2538, 0, 0.2352], ["Cu", "4i", 0.3603, 0, 0.4595], ["Cu", "4i", 0.397, 0, 0.9221], ["Cu", "4i", 0.4525, 0, 0.7631], ["Si", "4i", 0.2519, 0, 0.6104]], "relaxed_in": "r²SCAN", "starting_structure": "a calculated one from the Alexandria database"}, "values": {"unscreened_plasma_energy_of_free_electrons_eV": 2.73, "least_unscreened_plasma_energy_over_polarisations_eV": 1.89, "polarisation_of_plasmon_and_onset": "in the direction in which the crystal conducts best", "lowest_plasmon_eV": 13.66, "interband_onset_eV": null, "reflectance_percent": {"450 nm": 41, "550 nm": 49, "633 nm": 55, "650 nm": 55}, "permittivity_at_633_nm": {"ε1": -4.5, "ε2": 14}, "interband_ε2": {"0.5 eV": 71, "0.75 eV": 44, "1 eV": 33, "1.25 eV": 28, "1.5 eV": 22, "2 eV": 14, "3 eV": 8.1, "5 eV": 6.8}, "plasmonic_quality_−ε1/ε2_at_633_nm": 0.32, "colour_CIELAB": {"L*": 76, "a*": 2, "b*": 10, "C*": 10}, "sunlight_absorbed_by_an_opaque_piece_percent": 43, "daylight_through_a_10_nm_film_percent": 37, "width_of_hyperbolic_range_eV": 0.0, "absorption_of_a_small_sphere_in_water_um2_per_um3": {"400 to 700 nm": 24, "700 to 1350 nm": 6.2}, "mean_interband_ε2_from_800_to_2500_nm": 36}, "ground_state": {"method": "r²SCAN", "program": "dft", "energy_above_hull_meV_per_atom": 43, "magnetic_order": "none"}, "notes_on_the_results": {"notes": ["The free electrons' plasma energy is 2.73 eV (3.7 along b, 2.3 at 47° from c and 1.9 at 27° from a). The plasmon is given for light polarised in the direction in which the crystal conducts best. That polarisation's ε₁ first rises through zero at 2.72 eV, but with an ε₂ of 6.7 that is too damped to count as a plasmon. The lowest zero that is sharp, or has little loss, is the plasmon at 13.66 eV.", "For light polarised in the direction in which the crystal conducts best, the ε₂ of the transitions between bands is already over 1 at 0.3 eV, the lowest energy that is looked at, so no onset is given. A clear window, in which it stays under 1 just above the plasmon, is looked for only where the plasmon lies under 5 eV.", "At 633 nm, depending on the polarisation, the reflectance runs from 52 to 59%, a contrast of 7 points.", "The absorption of a small sphere of it in water has no strong, clear peak between 0.5 and 5 eV, but rises to 75 μm² per μm³ by 5 eV. The sphere's plasmon needs ε₁ near −3.5 and a small ε₂.", "From 2.41 eV to 4.74 eV, ε₁ is negative for one polarisation and positive for another, and that is the widest of several such stretches. But to count as hyperbolic it has to be larger in size than ε₂ in both, and no such range is 0.05 eV wide. Within that stretch it comes nearest at 2.94 eV, where ε is −2.2 + 9.3i along a and 1.9 + 7.8i perpendicular to the ab plane."]}, "run_times": {"this_property": ["r²SCAN single point with independent-particle optics (14 atoms, 225 k-points, 207 bands, k·p interpolation between the k-points): 1.7 min on 16 vCPUs (Intel Xeon)."]}}